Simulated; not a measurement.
{"formula": "SrZn(CO3)2", "space_group": "R-3", "property": "surface energy and band edges", "of": {"face": "(0 0 0 1)", "termination": "half a plane of Zn, with CO3 at 1.23 Å beneath it as cut"}, "method": {"name": "r²SCAN on a slab, with HSE06 for the band edges that are marked so", "program": "dft", "known_error": "In our tests on ten faces, ionisation energies were on average 0.4 eV off in HSE06 and 0.8 in r²SCAN, and up to 1.1 and 1.7 too low (MgO), and seven faces' affinities 0.3 and 0.4 eV off on average, and up to 0.9 and 1.2; the surface energy is untested."}, "notes": ["The band edges are the crystal's own, and leave out the face's states in the gap.", "The cut leaves half of one plane on each side, and a face that ends in a whole plane can have very different values.", "The cut breaks 14.4 Zn–O (2.09 Å) bonds per nm², for the two new faces together.", "The slab is bare and stoichiometric. A learned potential (PET-OMat) chose its cut and starting positions, from which r²SCAN relaxed it, with its middle held. A reconstruction may have been missed.", "The remaining notes are on the crystal's structure and ground state.", "The gap in r²SCAN is typically 20 to 30% too narrow, by our tests."], "caution": "Some of these results are doubtful; see the notes after them.", "values": {"surface_energy_J_per_m2": 0.67, "ionisation_energy_eV": 6.78, "electron_affinity_eV": 2.06, "ionisation_energy_hse06_eV": 7.69, "electron_affinity_hse06_eV": 1.6, "gap_at_face_eV": 4.47, "empty_surface_states_below_conduction_bottom_eV": 0.25, "tensile_surface_stress_averaged_over_directions_N_per_m": 0.7, "outer_atoms_move_out_from_slab_middle_A": {"Zn": -0.31}}, "structure": {"cell": {"a": 4.907, "c": 16.633}, "sites": [["Sr", "3a", 0, 0, 0], ["Zn", "3b", 0, 0, 0.5], ["C", "6c", 0, 0, 0.239], ["O", "18f", 0.0503, 0.2836, 0.241]], "relaxed_in": "r²SCAN", "starting_structure": "a calculated one, made by putting other elements into a structure from the Materials Project or the Crystallography Open Database and relaxing it with the learned potential PET-OMat", "slab": {"atoms": 80, "thickness_A": 22.2, "surface_cell": {"a": 4.91, "b": 8.5, "gamma": 90.0}}}, "ground_state": {"method": "r²SCAN", "program": "dft", "energy_above_hull_meV_per_atom": 23, "magnetic_order": "none"}, "notes_on_the_results": {"notes": ["Relaxing moves O atoms by up to 1.7 Å, so the values are of a face that has rearranged, and may no longer end as it was cut.", "The gap at the face isn't converged with thickness: a thinner slab's is at most 3.98 eV.", "The surface stress isn't converged with thickness: a thinner slab gives -0.1 N/m."]}, "run_times": {"this_property": ["The learned potential PET-OMat, first guess at the structure, which DFT may not use (10 atoms): 15 s on 4 vCPUs (Intel Xeon).", "The learned potential PET-OMat, screening and relaxations of candidate slabs, 3 runs (at most 128 atoms): from 2.2 min (1 face) to 15 min (13 faces) on 16 vCPUs, summing to 19 min.", "r²SCAN relaxation in a fixed cell (40 atoms, 12 k-points, cell with vacuum, 6 steps): 96 s on 4 vCPUs (Intel Xeon Platinum 8375C).", "r²SCAN relaxation in a fixed cell, 5 runs (cell with vacuum): from 14 s (30 atoms, 12 k-points, 8 steps) to 97 s (80 atoms, 8 k-points, 18 steps) on 16 vCPUs, summing to 4.9 min.", "r²SCAN single point, 6 runs: from 10 s (10 atoms, 135 k-points) to 91 s (40 atoms, 15 k-points, cell with vacuum) on 4 vCPUs, summing to 3.0 min.", "r²SCAN single point, 6 runs (cell with vacuum): from 11 s (60 atoms, 6 k-points) to 43 s (80 atoms, 15 k-points) on 16 vCPUs, summing to 2.1 min.", "r²SCAN single point with band energies, 3 runs (bands at 29 k-points, cell with vacuum): from 42 s (50 atoms, 20 k-points) to 2.1 min (60 atoms, 15 k-points) on 16 vCPUs, summing to 3.9 min.", "r²SCAN single point with band energies, 2 runs (10 atoms, bands at 1 k-point): 5 s (4×4×4 k-mesh) and 6 s (81 k-points) on 4 vCPUs.", "HSE06 single point with band energies (10 atoms, 4×4×4 k-mesh, bands at 1 k-point): 12 s on 16 vCPUs (AMD EPYC).", "HSE06 single point, 3 runs (6 k-points, cell with vacuum): from 23 s (30 atoms) to 58 s (60 atoms) on 16 vCPUs (AMD EPYC), summing to 1.9 min.", "Together these used 8.9 vCPU-hours.", "These runs were for 3 cuts of its faces together."]}}